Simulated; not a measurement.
{"formula": "Cs2CdSnF6", "space_group": "P4/mmm", "property": "relaxed structure and formation energy", "method": {"name": "r²SCAN", "program": "dft", "known_error": "On oxides and halides in our tests, it missed measured formation enthalpies by 0.07 eV per atom and volumes by 1% on average. Its competing phases and elements may have used any of our builds. Put on one zero, their energies agreed within 0.13 meV per atom in nine of ten, but about one magnetic run in fifty ended in another state."}, "notes": ["A learned potential took the relaxation's first steps, and DFT finished it. No distortion of lower symmetry was looked for, except any that an order of spins or orbitals brings, so the crystal may be unstable against one.", "The values with spin–orbit coupling rest on a further run, with no atom moved. All the others leave it out.", "The hull is built from a list of measured and predicted phases of these elements, in the same method. Most of those were relaxed by a learned potential and then loosely by DFT, which in a few left the potential's cell as it was.", "A label such as F1 counts that element's sites, in the structure's order.", "The formation energy is relative to bcc Cs, hcp Cd, grey Sn and F₂ molecules.", "Our list of phases has no other structure of this formula, so none was compared.", "The gap of a halide in r²SCAN is typically 25 to 35% too narrow, by our tests."], "values": {"formation_energy_eV_per_atom": -2.646, "energy_above_hull_meV_per_atom": 75, "cohesive_energy_eV_per_atom": 3.74, "band_gap_eV": 1.25, "gap_is_direct": false, "least_direct_gap_eV": 2.7, "density_g_per_cm3": 5.17, "volume_Å3_per_atom": 19.61, "magnetic_order": "none", "formation_energy_with_spin_orbit_eV_per_atom": -2.642, "band_gap_with_spin_orbit_eV": 1.25, "least_direct_gap_with_spin_orbit_eV": 2.44, "dimensions_of_bonding": 3, "is_polar": false, "nearest_neighbours_Å": {"Cd–F": 2.19, "Sn–F": 2.31, "Cs–F": 3.18}, "neighbours": {"Cs": "12 F (4 at 3.18, 4 at 3.26 and 4 at 3.34 Å) [CsF₁₂ cuboctahedron]", "Cd": "6 F (2 at 2.19 and 4 at 2.31 Å) [CdF₆ octahedron]", "Sn": "6 F (4 at 2.31 and 2 at 2.42 Å) [SnF₆ octahedron]", "F1": "2 Sn at 2.31 Å (180° apart) and 4 Cs at 3.34 Å", "F2": "2 Cd at 2.31 Å (180° apart) and 4 Cs at 3.18 Å", "F3": "1 Cd at 2.19 Å, 1 Sn at 2.42 Å (Cd–F–Sn 180°) and 4 Cs at 3.26 Å"}, "shortest_distances_of_other_pairs_Å": {"Cs–Cd": 3.93}, "lowest_mixture_of_other_formulas": [{"formula": "CsCdF3", "space_group": "Pm-3m", "share_of_atoms": 0.5, "formation_energy_eV_per_atom": -2.729, "structure_is_from": "the Materials Project"}, {"formula": "Cs2SnF6", "space_group": "P-3m1", "share_of_atoms": 0.45, "formation_energy_eV_per_atom": -3.016, "structure_is_from": "the Materials Project"}, {"formula": "Sn", "share_of_atoms": 0.05}], "energy_above_that_mixture_meV_per_atom": 75}, "structure": {"cell": {"a": 4.616, "c": 9.204}, "sites": [["Cs", "2g", 0, 0, 0.2374], ["Cd", "1c", 0.5, 0.5, 0], ["Sn", "1d", 0.5, 0.5, 0.5], ["F", "2e", 0, 0.5, 0.5], ["F", "2f", 0, 0.5, 0], ["F", "2h", 0.5, 0.5, 0.2374]], "relaxed_in": "r²SCAN", "before_relaxation": {"source": "a calculated one from the Alexandria database", "space_group": "P4/mmm", "cell": {"a": 4.693, "c": 9.332}, "sites": [["Cs", "2g", 0, 0, 0.2376], ["Cd", "1c", 0.5, 0.5, 0], ["Sn", "1d", 0.5, 0.5, 0.5], ["F", "2e", 0, 0.5, 0.5], ["F", "2f", 0, 0.5, 0], ["F", "2h", 0.5, 0.5, 0.2387]]}}, "notes_on_the_results": {"notes": ["Through its 6 F, Cd shares corners with 4 Cd (Cd–F–Cd 180°) and 2 Sn. Through its 6 F, Sn shares corners with 2 Cd and 4 Sn (Sn–F–Sn 180°). That count leaves out Cs.", "No moments survive from a start with parallel spins.", "The band gap is indirect, from M to Z. The least direct gap lies at M."]}, "run_times": {"relaxation_and_ground_state": ["The learned potential PET-MAD, first guess at the structure, which DFT may not use (10 atoms): 14 s on 4 vCPUs (Intel Xeon).", "r²SCAN single point, 3 runs (10 atoms): from 8 s (36 k-points) to 13 s (192 k-points) on 4 vCPUs (Intel Xeon), summing to 33 s.", "r²SCAN relaxation (10 atoms, 75 k-points, 5 steps): 13 s on 4 vCPUs (Intel Xeon).", "r²SCAN single point with band energies, 3 runs (10 atoms, 75 k-points): from 9 s (bands at 7 k-points) to 18 s (bands at 59 k-points) on 4 vCPUs (Intel Xeon), summing to 37 s.", "r²SCAN+SOC single point with band energies (10 atoms, 36 k-points, bands at 12 k-points): 24 s on 4 vCPUs (Intel Xeon).", "Together these used 8.1 vCPU-minutes."]}}